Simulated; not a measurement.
{"material": "amorphous Si₀.₅Zr₀.₅O₁.₄₅N₀.₃₆ on InAs", "family": "amorphous insulators on silicon, germanium and other cubic channels", "design": {"channel": "InAs", "host": "Zr", "guest": "Si", "share": 0.5, "nitrogen": 0.2}, "what": "one periodic stack of amorphous Si₀.₅Zr₀.₅O₁.₄₅N₀.₃₆ and InAs(001), with two interfaces", "formula": "In48Zr30As40N24O96Si30", "method": "A stack is periodic, with two abrupt interfaces on InAs(001), and has no native oxide, interlayer, hydrogen or fixed charge. Both of the channel's faces end in In. The insulator has just enough extra anions to take the electrons of the faces' cut bonds. The insulator was melted and quenched between the faces by the learned potential PET-MAD, with every mass set to 25 u, under restraints that keep the channel whole, its back bonds free of anions, the anions apart and the film unpolarised. Then r²SCAN relaxed it for up to about eight steps at one k-point, with the channel's inner planes held, and lined up the two sides by the potentials at their atoms. The insulator's edges are medians over 6 cells of the glass alone, which PET-MAD quenched and r²SCAN relaxed. They are from PBE0 with 1/ε∞ of exact exchange, in one snapshot of PET-MAD's zero-point and 300 K vibrations. The channel's edges are HSE06's at r²SCAN's lattice, with the valence edge raised as spin–orbit coupling raises r²SCAN's. The code is our DFT code, but for the channel's lattice and spin–orbit shift and the glass's ε∞, which are VASP's.", "check_against_measurements": {"summary": "This method failed its check, against internal photoemission from one group on 12 channels and photoemission from seven groups on silicon. Between channels, a change in the insulator's conduction edge over the channel's valence edge was 0.68 eV off (root mean square), where 0.5 was allowed and predicting no change gives 0.70. A change of insulator was 0.69 eV off for electrons, against 0.64, and 0.87 for holes, against 0.92. Without silica, both were about twice as far off as predicting no change. Against internal photoemission, the conduction edges of insulators other than silica lay 0.5 eV too low on silicon, on average, and 0.5 eV too high on germanium. Barriers for holes were 0.7 eV too high on average, and Al₂O₃'s and HfO₂'s on silicon 0.9 to 2.3 eV too high. Nine of the alloy channels weren't compared, SiGe among them. The channel's gap, which the barrier for electrons subtracts, is unchecked, as are the density, the permittivity and the bonds.", "properties": {}}, "caveats": ["The potential feels no long-range field, and it sets where the ions near the interface end up, and so the interface's dipole. Melting eight pairs again in r²SCAN moved their mean barriers by up to 0.7 eV, and the standard errors leave that out.", "A stack has a gap if r²SCAN gives it over 0.3 eV at its one k-point. The others are averaged in, and the mean is unsound if they are the majority.", "By our own rule, a cell is partly crystallised if its cations' strongest Bragg peak is over half a perfect crystal's. Glassy ones have 0.15 to 0.4 of it, and some lie between.", "The hybrid's gaps of these glasses can miss those of real films by about 2 eV either way. Silica's is 9.9 eV against a measured 8.9 (Afanas'ev and Stesmans, 2000)."], "this_stack": {"electron_barrier_ev": 3.78, "hole_barrier_ev": 1.739, "r2scan_gap_at_one_k_point_ev": 0.145}, "mean_of_all_stacks": {"electron_barrier_ev": 3.682, "hole_barrier_ev": 1.838, "percent_with_a_gap": 80.0}, "partly_crystallised": false, "strongest_bragg_peak_of_the_cations": 0.161, "mean_atom_of_the_channel_faces": {"bonds_to_insulator_anions": 2.062, "bonds_to_insulator_cations": 0.25, "bonds_along_the_face": 0.0, "share_with_under_four_bonds": 0.125}, "largest_force_left_ev_angstrom": 0.12, "quench_ps": 13.8, "structure_from_learned_potential": {"lattice_angstrom": [[12.219, 0.0, 0.0], [0.0, 12.219, 0.0], [0.0, 0.0, 34.005]], "sites_fractional": [["In", 0.0294, 0.0009, 0.4448], ["In", 0.2154, 0.2234, 0.4472], ["In", 0.003, 0.5344, 0.4423], ["In", 0.2396, 0.7393, 0.4462], ["In", 0.5188, 0.0231, 0.4497], ["In", 0.7569, 0.2233, 0.4385], ["In", 0.485, 0.4826, 0.4485], ["In", 0.7835, 0.8013, 0.4582], ["As", 0.1275, 0.3871, 0.4067], ["As", 0.3774, 0.135, 0.407], ["As", 0.1435, 0.8779, 0.3992], ["As", 0.375, 0.6166, 0.4042], ["As", 0.6368, 0.3814, 0.4055], ["As", 0.8929, 0.1122, 0.3985], ["As", 0.6332, 0.8837, 0.407], ["As", 0.8622, 0.6487, 0.4034], ["In", 0.0068, 0.259, 0.3584], ["In", 0.2629, 0.0108, 0.3572], ["In", 0.0018, 0.7539, 0.3584], ["In", 0.2513, 0.4989, 0.3573], ["In", 0.5065, 0.258, 0.3596], ["In", 0.7487, 0.9979, 0.3568], ["In", 0.5054, 0.7536, 0.3608], ["In", 0.7552, 0.5083, 0.3585], ["As", 0.125, 0.125, 0.3144], ["As", 0.375, 0.375, 0.3144], ["As", 0.125, 0.625, 0.3144], ["As", 0.375, 0.875, 0.3144], ["As", 0.625, 0.125, 0.3144], ["As", 0.875, 0.375, 0.3144], ["As", 0.625, 0.625, 0.3144], ["As", 0.875, 0.875, 0.3144], ["In", 0.0, 0.0, 0.2695], ["In", 0.25, 0.25, 0.2695], ["In", 0.0, 0.5, 0.2695], ["In", 0.25, 0.75, 0.2695], ["In", 0.5, 0.0, 0.2695], ["In", 0.75, 0.25, 0.2695], ["In", 0.5, 0.5, 0.2695], ["In", 0.75, 0.75, 0.2695], ["As", 0.125, 0.375, 0.2246], ["As", 0.375, 0.125, 0.2246], ["As", 0.125, 0.875, 0.2246], ["As", 0.375, 0.625, 0.2246], ["As", 0.625, 0.375, 0.2246], ["As", 0.875, 0.125, 0.2246], ["As", 0.625, 0.875, 0.2246], ["As", 0.875, 0.625, 0.2246], ["In", 0.0, 0.25, 0.1797], ["In", 0.25, 0.0, 0.1797], ["In", 0.0, 0.75, 0.1797], ["In", 0.25, 0.5, 0.1797], ["In", 0.5, 0.25, 0.1797], ["In", 0.75, 0.0, 0.1797], ["In", 0.5, 0.75, 0.1797], ["In", 0.75, 0.5, 0.1797], ["As", 0.125, 0.125, 0.1347], ["As", 0.375, 0.375, 0.1347], ["As", 0.125, 0.625, 0.1347], ["As", 0.375, 0.875, 0.1347], ["As", 0.625, 0.125, 0.1347], ["As", 0.875, 0.375, 0.1347], ["As", 0.625, 0.625, 0.1347], ["As", 0.875, 0.875, 0.1347], ["In", 0.9898, 0.0117, 0.0912], ["In", 0.2424, 0.2577, 0.0874], ["In", 0.996, 0.5081, 0.0898], ["In", 0.2351, 0.766, 0.0919], ["In", 0.4906, 0.0102, 0.0885], ["In", 0.7392, 0.2585, 0.0902], ["In", 0.499, 0.504, 0.091], ["In", 0.7428, 0.7538, 0.0937], ["As", 0.1268, 0.4013, 0.0389], ["As", 0.3597, 0.1325, 0.0366], ["As", 0.1121, 0.8928, 0.0448], ["As", 0.3726, 0.6451, 0.0521], ["As", 0.6365, 0.3988, 0.0434], ["As", 0.8621, 0.134, 0.0432], ["As", 0.6246, 0.8792, 0.0492], ["As", 0.8543, 0.6255, 0.0484], ["In", 0.9654, 0.2908, 0.0062], ["In", 0.1991, 0.0311, 0.9919], ["In", 0.9539, 0.7791, 0.0111], ["In", 0.2687, 0.5385, 0.9983], ["In", 0.474, 0.3031, 0.0107], ["In", 0.7478, 0.9907, 0.0008], ["In", 0.4999, 0.7579, 0.0048], ["In", 0.7445, 0.5438, 0.9864], ["Zr", 0.5537, 0.1023, 0.8547], ["Zr", 0.314, 0.1857, 0.7297], ["O", 0.0098, 0.5971, 0.8046], ["O", 0.0825, 0.2757, 0.5463], ["N", 0.9512, 0.1103, 0.8394], ["N", 0.607, 0.5256, 0.5666], ["N", 0.2943, 0.0013, 0.7133], ["N", 0.7021, 0.1634, 0.7271], ["O", 0.0505, 0.3487, 0.8388], ["O", 0.4702, 0.4501, 0.8628], ["Zr", 0.3019, 0.6692, 0.7697], ["O", 0.9424, 0.252, 0.713], ["O", 0.8313, 0.526, 0.7691], ["Si", 0.3959, 0.8496, 0.5169], ["Si", 0.2931, 0.21, 0.8315], ["Zr", 0.6297, 0.9053, 0.5463], ["O", 0.7929, 0.9159, 0.8073], ["O", 0.3454, 0.5829, 0.5699], ["Si", 0.8875, 0.3845, 0.9298], ["O", 0.419, 0.4477, 0.9763], ["O", 0.4565, 0.8507, 0.9495], ["O", 0.151, 0.0425, 0.6456], ["Si", 0.1547, 0.3857, 0.865], ["Si", 0.9587, 0.6161, 0.9358], ["O", 0.3159, 0.2069, 0.6592], ["Zr", 0.8294, 0.1193, 0.6938], ["Zr", 0.2233, 0.8874, 0.6685], ["O", 0.6288, 0.2525, 0.871], ["Zr", 0.4613, 0.2908, 0.6493], ["Si", 0.1192, 0.3297, 0.5881], ["O", 0.3619, 0.7561, 0.4862], ["O", 0.4767, 0.6581, 0.6353], ["O", 0.1728, 0.7603, 0.7979], ["Zr", 0.6378, 0.7978, 0.8237], ["Si", 0.5698, 0.1601, 0.7138], ["Si", 0.7056, 0.5307, 0.7866], ["N", 0.77, 0.7749, 0.8622], ["O", 0.287, 0.9076, 0.5332], ["O", 0.8424, 0.4486, 0.6609], ["N", 0.0607, 0.2, 0.7792], ["O", 0.9749, 0.0554, 0.7213], ["O", 0.8205, 0.3467, 0.5869], ["Si", 0.1357, 0.1665, 0.5246], ["Si", 0.0751, 0.1061, 0.817], ["Zr", 0.3695, 0.335, 0.5444], ["O", 0.4357, 0.3923, 0.7914], ["O", 0.7462, 0.6265, 0.632], ["Si", 0.3749, 0.4435, 0.8294], ["Si", 0.0808, 0.2104, 0.929], ["O", 0.7059, 0.651, 0.7145], ["N", 0.9366, 0.8852, 0.4823], ["N", 0.4855, 0.4317, 0.5061], ["Zr", 0.9398, 0.8904, 0.7048], ["Zr", 0.9692, 0.3453, 0.6621], ["Zr", 0.4937, 0.6445, 0.5791], ["Zr", 0.3741, 0.6035, 0.674], ["O", 0.8936, 0.9326, 0.8858], ["Zr", 0.6793, 0.0215, 0.772], ["O", 0.6787, 0.8143, 0.5044], ["O", 0.3271, 0.5651, 0.8149], ["O", 0.8194, 0.1327, 0.8971], ["O", 0.0162, 0.6936, 0.9011], ["Si", 0.1861, 0.1714, 0.6578], ["Zr", 0.6239, 0.4105, 0.876], ["O", 0.6956, 0.4605, 0.8276], ["O", 0.0175, 0.8486, 0.7526], ["O", 0.4775, 0.268, 0.7194], ["N", 0.8808, 0.5563, 0.5673], ["Si", 0.6022, 0.2715, 0.5848], ["Si", 0.0061, 0.3241, 0.7945], ["O", 0.2662, 0.221, 0.5166], ["O", 0.1829, 0.9093, 0.9507], ["Si", 0.9959, 0.7589, 0.4967], ["N", 0.8814, 0.9876, 0.6506], ["O", 0.577, 0.9684, 0.8216], ["O", 0.9667, 0.2776, 0.9417], ["Zr", 0.4044, 0.7429, 0.9018], ["N", 0.6443, 0.2985, 0.5365], ["O", 0.534, 0.8324, 0.6895], ["O", 0.8098, 0.3662, 0.8925], ["N", 0.8273, 0.6482, 0.9445], ["Si", 0.9275, 0.0649, 0.8852], ["O", 0.8336, 0.7855, 0.6731], ["Si", 0.5587, 0.9427, 0.9406], ["O", 0.8841, 0.6781, 0.5012], ["Si", 0.1566, 0.4343, 0.7297], ["O", 0.2755, 0.6743, 0.9606], ["O", 0.0711, 0.7806, 0.5344], ["Zr", 0.8, 0.8024, 0.9209], ["Zr", 0.1587, 0.759, 0.9367], ["N", 0.8797, 0.2045, 0.6431], ["Si", 0.6702, 0.1708, 0.5136], ["O", 0.5773, 0.6095, 0.9847], ["O", 0.5299, 0.0099, 0.9017], ["O", 0.1971, 0.5663, 0.7306], ["O", 0.8632, 0.8841, 0.9735], ["O", 0.6959, 0.1375, 0.8157], ["Si", 0.8147, 0.2219, 0.5998], ["O", 0.1803, 0.1466, 0.8441], ["O", 0.0411, 0.6652, 0.9711], ["O", 0.1487, 0.5173, 0.8701], ["O", 0.1196, 0.585, 0.574], ["O", 0.9423, 0.4727, 0.4931], ["Si", 0.963, 0.5458, 0.7639], ["N", 0.461, 0.2621, 0.5857], ["O", 0.6619, 0.6529, 0.7971], ["O", 0.4179, 0.5902, 0.7324], ["Si", 0.5123, 0.5262, 0.9541], ["O", 0.2272, 0.8481, 0.6126], ["O", 0.0361, 0.0946, 0.9118], ["Zr", 0.0958, 0.6666, 0.8458], ["O", 0.834, 0.3964, 0.974], ["O", 0.6165, 0.8556, 0.7616], ["Zr", 0.9977, 0.0773, 0.6164], ["Si", 0.0739, 0.858, 0.7952], ["Zr", 0.4792, 0.4339, 0.739], ["N", 0.0941, 0.1363, 0.4776], ["O", 0.6145, 0.361, 0.6215], ["N", 0.0927, 0.0575, 0.5525], ["Zr", 0.8064, 0.2265, 0.8459], ["O", 0.3699, 0.9665, 0.6798], ["N", 0.2419, 0.3971, 0.5807], ["N", 0.1532, 0.1882, 0.7055], ["O", 0.6281, 0.4702, 0.7535], ["N", 0.9941, 0.8134, 0.8318], ["Zr", 0.1506, 0.8959, 0.5648], ["O", 0.4555, 0.6037, 0.9217], ["Zr", 0.741, 0.4867, 0.6052], ["N", 0.9756, 0.6177, 0.7202], ["N", 0.5178, 0.0611, 0.7431], ["Zr", 0.8319, 0.6083, 0.6829], ["O", 0.9807, 0.9203, 0.5878], ["O", 0.3875, 0.7994, 0.7694], ["Si", 0.8581, 0.5461, 0.5182], ["O", 0.8764, 0.31, 0.802], ["O", 0.6894, 0.1761, 0.5986], ["O", 0.0688, 0.8138, 0.6755], ["N", 0.275, 0.3493, 0.8419], ["O", 0.2417, 0.7448, 0.8842], ["O", 0.4817, 0.9414, 0.501], ["O", 0.6118, 0.4556, 0.9354], ["O", 0.8002, 0.9385, 0.5544], ["O", 0.1371, 0.1797, 0.9707], ["O", 0.2678, 0.3631, 0.7338], ["Si", 0.2357, 0.5358, 0.5911], ["O", 0.6569, 0.8536, 0.9356], ["O", 0.5051, 0.7672, 0.8601], ["Zr", 0.6777, 0.8071, 0.7091], ["O", 0.7999, 0.1458, 0.5007], ["O", 0.1127, 0.9856, 0.7999], ["O", 0.9733, 0.4872, 0.9254], ["O", 0.5524, 0.1641, 0.6657], ["O", 0.4349, 0.4432, 0.6746], ["O", 0.5964, 0.0258, 0.9747], ["O", 0.3063, 0.1807, 0.7852], ["O", 0.6211, 0.0699, 0.5376], ["O", 0.7793, 0.9503, 0.7227], ["O", 0.2382, 0.5693, 0.6385], ["O", 0.4049, 0.1627, 0.8505], ["O", 0.6733, 0.8518, 0.6019], ["O", 0.6127, 0.1661, 0.4689], ["N", 0.1032, 0.2386, 0.6256], ["O", 0.4776, 0.7961, 0.5521], ["Si", 0.8668, 0.8592, 0.842], ["Si", 0.6191, 0.4408, 0.5263], ["Zr", 0.9128, 0.0227, 0.5299], ["O", 0.0277, 0.4211, 0.6045], ["Zr", 0.1027, 0.6427, 0.6829], ["Zr", 0.8316, 0.8637, 0.6143], ["O", 0.0987, 0.4358, 0.6856], ["O", 0.9915, 0.6154, 0.6359], ["O", 0.0767, 0.6885, 0.4659], ["O", 0.8922, 0.1415, 0.5726], ["Si", 0.0397, 0.1713, 0.7316], ["N", 0.0432, 0.4243, 0.7612], ["Si", 0.9991, 0.5532, 0.5928], ["O", 0.146, 0.3038, 0.9044], ["O", 0.2671, 0.7335, 0.6921], ["O", 0.7317, 0.4984, 0.5056], ["Zr", 0.4473, 0.9126, 0.7317]]}, "structure_after_r2scan": {"lattice_angstrom": [[12.219, 0.0, 0.0], [0.0, 12.219, 0.0], [0.0, 0.0, 34.005]], "sites_fractional": [["In", 0.0316, 0.9875, 0.446], ["In", 0.2185, 0.2133, 0.4492], ["In", 0.0034, 0.5215, 0.4415], ["In", 0.2421, 0.7253, 0.447], ["In", 0.5211, 0.0131, 0.4516], ["In", 0.7646, 0.2202, 0.4404], ["In", 0.4848, 0.4714, 0.4497], ["In", 0.7863, 0.788, 0.4594], ["As", 0.1308, 0.3774, 0.4073], ["As", 0.3805, 0.1281, 0.4084], ["As", 0.1481, 0.8684, 0.4], ["As", 0.3777, 0.6084, 0.404], ["As", 0.6399, 0.3749, 0.4066], ["As", 0.8966, 0.1051, 0.3997], ["As", 0.6371, 0.877, 0.4084], ["As", 0.8632, 0.6416, 0.4038], ["In", 0.005, 0.2554, 0.3591], ["In", 0.2614, 0.0085, 0.3582], ["In", 0.0007, 0.7514, 0.3592], ["In", 0.2488, 0.4957, 0.3576], ["In", 0.5053, 0.2551, 0.3606], ["In", 0.7476, 0.9966, 0.3581], ["In", 0.5053, 0.7524, 0.3618], ["In", 0.7524, 0.505, 0.3589], ["As", 0.125, 0.125, 0.3144], ["As", 0.375, 0.375, 0.3144], ["As", 0.125, 0.625, 0.3144], ["As", 0.375, 0.875, 0.3144], ["As", 0.625, 0.125, 0.3144], ["As", 0.875, 0.375, 0.3144], ["As", 0.625, 0.625, 0.3144], ["As", 0.875, 0.875, 0.3144], ["In", 0.0, 0.0, 0.2695], ["In", 0.25, 0.25, 0.2695], ["In", 0.0, 0.5, 0.2695], ["In", 0.25, 0.75, 0.2695], ["In", 0.5, 0.0, 0.2695], ["In", 0.75, 0.25, 0.2695], ["In", 0.5, 0.5, 0.2695], ["In", 0.75, 0.75, 0.2695], ["As", 0.125, 0.375, 0.2246], ["As", 0.375, 0.125, 0.2246], ["As", 0.125, 0.875, 0.2246], ["As", 0.375, 0.625, 0.2246], ["As", 0.625, 0.375, 0.2246], ["As", 0.875, 0.125, 0.2246], ["As", 0.625, 0.875, 0.2246], ["As", 0.875, 0.625, 0.2246], ["In", 0.0, 0.25, 0.1797], ["In", 0.25, 0.0, 0.1797], ["In", 0.0, 0.75, 0.1797], ["In", 0.25, 0.5, 0.1797], ["In", 0.5, 0.25, 0.1797], ["In", 0.75, 0.0, 0.1797], ["In", 0.5, 0.75, 0.1797], ["In", 0.75, 0.5, 0.1797], ["As", 0.125, 0.125, 0.1347], ["As", 0.375, 0.375, 0.1347], ["As", 0.125, 0.625, 0.1347], ["As", 0.375, 0.875, 0.1347], ["As", 0.625, 0.125, 0.1347], ["As", 0.875, 0.375, 0.1347], ["As", 0.625, 0.625, 0.1347], ["As", 0.875, 0.875, 0.1347], ["In", 0.9926, 0.0082, 0.0905], ["In", 0.2445, 0.254, 0.086], ["In", 0.0009, 0.5019, 0.0892], ["In", 0.2402, 0.7605, 0.0909], ["In", 0.4932, 0.0064, 0.0876], ["In", 0.7423, 0.2549, 0.0896], ["In", 0.5007, 0.5014, 0.09], ["In", 0.7467, 0.7496, 0.0932], ["As", 0.1303, 0.3956, 0.0378], ["As", 0.3642, 0.125, 0.0364], ["As", 0.114, 0.8852, 0.0448], ["As", 0.368, 0.6325, 0.0497], ["As", 0.6369, 0.3928, 0.043], ["As", 0.861, 0.1246, 0.0428], ["As", 0.624, 0.8704, 0.0488], ["As", 0.8559, 0.6169, 0.0487], ["In", 0.9661, 0.2835, 0.0085], ["In", 0.2063, 0.0194, 0.9922], ["In", 0.9588, 0.7677, 0.0111], ["In", 0.2716, 0.5257, 0.992], ["In", 0.4801, 0.291, 0.0069], ["In", 0.7496, 0.9789, 1.0], ["In", 0.4985, 0.747, 0.0046], ["In", 0.7471, 0.5322, 0.9863], ["Zr", 0.5617, 0.0855, 0.8542], ["Zr", 0.324, 0.1633, 0.7302], ["O", 0.0252, 0.5758, 0.8039], ["O", 0.0876, 0.2548, 0.5477], ["N", 0.9603, 0.0929, 0.8418], ["N", 0.6111, 0.5027, 0.5669], ["N", 0.3039, 0.9762, 0.7136], ["N", 0.7115, 0.138, 0.7283], ["O", 0.0576, 0.3301, 0.8387], ["O", 0.4762, 0.4319, 0.8636], ["Zr", 0.308, 0.6483, 0.7697], ["O", 0.9523, 0.2278, 0.7131], ["O", 0.8422, 0.5066, 0.7722], ["Si", 0.399, 0.8281, 0.5172], ["Si", 0.2995, 0.1904, 0.8319], ["Zr", 0.6319, 0.8864, 0.5468], ["O", 0.8065, 0.9016, 0.8077], ["O", 0.3529, 0.5588, 0.57], ["Si", 0.8928, 0.3689, 0.9315], ["O", 0.4263, 0.4388, 0.9743], ["O", 0.4599, 0.8388, 0.9495], ["O", 0.1593, 0.0198, 0.6457], ["Si", 0.1608, 0.3666, 0.8654], ["Si", 0.9652, 0.602, 0.9367], ["O", 0.3247, 0.1844, 0.6597], ["Zr", 0.839, 0.097, 0.6944], ["Zr", 0.2329, 0.8655, 0.6688], ["O", 0.6358, 0.2346, 0.8719], ["Zr", 0.4711, 0.2686, 0.6502], ["Si", 0.1262, 0.3074, 0.5893], ["O", 0.3639, 0.7311, 0.4879], ["O", 0.4848, 0.6327, 0.6354], ["O", 0.1797, 0.7415, 0.798], ["Zr", 0.6416, 0.7784, 0.8245], ["Si", 0.5793, 0.1372, 0.7148], ["Si", 0.7156, 0.5106, 0.788], ["N", 0.7737, 0.7624, 0.8634], ["O", 0.2898, 0.8877, 0.5327], ["O", 0.8494, 0.426, 0.6612], ["N", 0.067, 0.1774, 0.7798], ["O", 0.984, 0.0314, 0.7218], ["O", 0.8265, 0.3247, 0.5866], ["Si", 0.1416, 0.1464, 0.5257], ["Si", 0.082, 0.0855, 0.818], ["Zr", 0.3768, 0.316, 0.5456], ["O", 0.4431, 0.3733, 0.7922], ["O", 0.7505, 0.6029, 0.6319], ["Si", 0.3809, 0.4243, 0.83], ["Si", 0.0856, 0.1957, 0.931], ["O", 0.7204, 0.6285, 0.7158], ["N", 0.9407, 0.8682, 0.4831], ["N", 0.4905, 0.4126, 0.5063], ["Zr", 0.948, 0.8672, 0.7049], ["Zr", 0.9762, 0.3237, 0.6626], ["Zr", 0.4999, 0.6238, 0.5793], ["Zr", 0.3836, 0.5811, 0.6751], ["O", 0.9043, 0.9131, 0.8872], ["Zr", 0.691, 0.9998, 0.7732], ["O", 0.6822, 0.7915, 0.5058], ["O", 0.3312, 0.5453, 0.8156], ["O", 0.8233, 0.1111, 0.8981], ["O", 0.0221, 0.6745, 0.9011], ["Si", 0.1951, 0.1483, 0.6584], ["Zr", 0.6302, 0.393, 0.8767], ["O", 0.705, 0.4395, 0.8288], ["O", 0.021, 0.8261, 0.7536], ["O", 0.488, 0.2454, 0.7207], ["N", 0.8889, 0.5354, 0.5675], ["Si", 0.6088, 0.25, 0.5846], ["Si", 0.0132, 0.3022, 0.7947], ["O", 0.2719, 0.2029, 0.5183], ["O", 0.1883, 0.8988, 0.9507], ["Si", 0.9997, 0.7412, 0.4966], ["N", 0.8882, 0.9671, 0.6509], ["O", 0.5875, 0.9493, 0.8224], ["O", 0.9722, 0.2634, 0.9441], ["Zr", 0.4052, 0.7314, 0.9018], ["N", 0.649, 0.2786, 0.5364], ["O", 0.5419, 0.8033, 0.6916], ["O", 0.8172, 0.3477, 0.8939], ["N", 0.8347, 0.6369, 0.9462], ["Si", 0.9342, 0.0465, 0.8871], ["O", 0.8411, 0.7642, 0.6723], ["Si", 0.5626, 0.9294, 0.9408], ["O", 0.8898, 0.6593, 0.5017], ["Si", 0.1646, 0.4104, 0.7298], ["O", 0.2845, 0.6729, 0.9587], ["O", 0.0777, 0.759, 0.5338], ["Zr", 0.8049, 0.7898, 0.922], ["Zr", 0.1612, 0.7507, 0.9356], ["N", 0.8853, 0.1838, 0.6436], ["Si", 0.6754, 0.1514, 0.5135], ["O", 0.5803, 0.603, 0.9837], ["O", 0.5362, 0.9938, 0.9012], ["O", 0.2058, 0.5425, 0.7302], ["O", 0.869, 0.8742, 0.974], ["O", 0.7046, 0.1189, 0.8163], ["Si", 0.821, 0.2007, 0.6002], ["O", 0.1879, 0.1257, 0.8449], ["O", 0.0484, 0.6545, 0.9716], ["O", 0.1557, 0.4976, 0.8721], ["O", 0.1278, 0.5631, 0.575], ["O", 0.9474, 0.4548, 0.4922], ["Si", 0.9728, 0.5239, 0.7641], ["N", 0.4678, 0.2423, 0.5867], ["O", 0.6706, 0.6322, 0.7988], ["O", 0.4258, 0.5668, 0.7336], ["Si", 0.519, 0.5182, 0.9528], ["O", 0.2335, 0.8249, 0.6126], ["O", 0.039, 0.0787, 0.9153], ["Zr", 0.1049, 0.6463, 0.8463], ["O", 0.8365, 0.3827, 0.9752], ["O", 0.6258, 0.8345, 0.7632], ["Zr", 0.0065, 0.056, 0.6164], ["Si", 0.0791, 0.8368, 0.7959], ["Zr", 0.4902, 0.4119, 0.74], ["N", 0.0999, 0.1205, 0.4785], ["O", 0.6231, 0.3376, 0.622], ["N", 0.0982, 0.0367, 0.5532], ["Zr", 0.8137, 0.2083, 0.8471], ["O", 0.3799, 0.9445, 0.6795], ["N", 0.2486, 0.3748, 0.5823], ["N", 0.1631, 0.162, 0.7062], ["O", 0.6389, 0.449, 0.7549], ["N", 0.0009, 0.7916, 0.833], ["Zr", 0.1554, 0.8734, 0.5652], ["O", 0.4605, 0.5922, 0.9202], ["Zr", 0.7464, 0.4644, 0.6046], ["N", 0.9838, 0.5941, 0.72], ["N", 0.5257, 0.0384, 0.7438], ["Zr", 0.8411, 0.5869, 0.6814], ["O", 0.9837, 0.9002, 0.5868], ["O", 0.3961, 0.7762, 0.7701], ["Si", 0.8647, 0.5271, 0.5185], ["O", 0.8833, 0.2882, 0.8026], ["O", 0.696, 0.1534, 0.5975], ["O", 0.0786, 0.7909, 0.6768], ["N", 0.2813, 0.3293, 0.8425], ["O", 0.243, 0.7314, 0.8832], ["O", 0.4839, 0.9187, 0.5], ["O", 0.6213, 0.4482, 0.9355], ["O", 0.801, 0.9224, 0.555], ["O", 0.146, 0.1686, 0.9721], ["O", 0.2755, 0.339, 0.7341], ["Si", 0.2435, 0.5132, 0.5922], ["O", 0.6621, 0.8407, 0.9381], ["O", 0.509, 0.7531, 0.8605], ["Zr", 0.687, 0.7836, 0.7109], ["O", 0.805, 0.1225, 0.5021], ["O", 0.1178, 0.9643, 0.8011], ["O", 0.9783, 0.4721, 0.928], ["O", 0.5632, 0.1423, 0.6667], ["O", 0.4451, 0.4208, 0.6757], ["O", 0.5972, 0.015, 0.9747], ["O", 0.3123, 0.1597, 0.7855], ["O", 0.6191, 0.0506, 0.5355], ["O", 0.7892, 0.9262, 0.7234], ["O", 0.2478, 0.5474, 0.6393], ["O", 0.4116, 0.1441, 0.851], ["O", 0.6754, 0.8327, 0.6022], ["O", 0.6208, 0.1533, 0.4683], ["N", 0.1108, 0.2161, 0.6268], ["O", 0.4805, 0.7769, 0.5525], ["Si", 0.8749, 0.8413, 0.8428], ["Si", 0.6242, 0.4207, 0.5262], ["Zr", 0.917, 0.0032, 0.5307], ["O", 0.0341, 0.3989, 0.6052], ["Zr", 0.1112, 0.6195, 0.6833], ["Zr", 0.8338, 0.8465, 0.6143], ["O", 0.1076, 0.4114, 0.6856], ["O", 0.9989, 0.5927, 0.6364], ["O", 0.0789, 0.6741, 0.4645], ["O", 0.9001, 0.1212, 0.5735], ["Si", 0.049, 0.1471, 0.7321], ["N", 0.0506, 0.4011, 0.761], ["Si", 0.0066, 0.5308, 0.5932], ["O", 0.1496, 0.2861, 0.905], ["O", 0.2771, 0.7111, 0.6933], ["O", 0.7381, 0.4787, 0.5063], ["Zr", 0.4543, 0.8906, 0.732]]}, "definitions": "The barrier for holes is the channel's valence edge less the insulator's, and that for electrons is the insulator's conduction edge less the channel's. By our own rule, the glass's valence edge passes over one filled level for every 20 anions, which in oxides usually puts it 0.2 to 0.7 eV under the highest, and with nitrogen can put it further. Its conduction edge passes over up to as many empty levels that are spread over fewer than ten atoms.", "run_times": ["r²SCAN and HSE06 on the channel's crystal in our DFT code (8 atoms): 52 s on 16 vCPUs (AMD EPYC).", "melt, quench and vibrations of the glass with PET-MAD, 6 runs (107 atoms): 1,983 to 2,077 s each on 4 vCPUs (AMD EPYC).", "r²SCAN relaxation of the glass in our DFT code, 6 runs (107 atoms): 164 to 730 s each on 16 vCPUs (AMD EPYC, Intel Xeon).", "levels of the glass in our DFT code, once with HSE06 and twice with dielectric-dependent PBE0, 6 runs (107 atoms): 337 to 569 s each on 16 vCPUs (Intel Xeon).", "melt and quench of the insulator on the channel with PET-MAD, 10 runs (268 atoms): 1,039 to 1,784 s each on 16 vCPUs (AMD EPYC).", "r²SCAN relaxation of the stack in our DFT code, 10 runs (268 atoms): 367 to 1,084 s each on 16 vCPUs (AMD EPYC, Intel Xeon)."]}